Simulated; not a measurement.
{"formula": "TaFe2Pd", "space_group": "P4/mmm", "property": "plasma frequency and Fermi velocity", "method": {"name": "r²SCAN", "program": "The DFT code and BoltzTraP2 26.3.1", "known_error": "In our tests on 28 metals, its plasma frequencies missed the measured ones by 13% in the median and were mostly too high, most of all in the magnets Fe and FeSn, at 1.7 and 2.6 times the measured."}, "notes": ["BoltzTraP2 interpolated the bands from 322 irreducible k-points. The sums over the Fermi surface are at 300 K, without spin–orbit coupling. The plasma frequency is Drude's, unscreened. All electrons are taken to have one mean free path λ, which isn't calculated. Correlations that make electrons heavier are left out.", "These are the figures of the magnetic order that is given, and can change much with that order.", "The remaining notes are on the crystal's structure and ground state.", "r²SCAN puts the magnetic metals Cr, Fe and Co too low in energy beside many of their compounds, so one that has been made can seem unstable, most of all where that element is among its competing phases.", "The magnetic orders were compared without spin–orbit coupling, which is strong on Ta, and can change which is lowest.", "r²SCAN can give a metal moments that are too large, or that the real one lacks, and can choose the wrong order."], "values": {"plasma_frequency_eV": 4.07, "rms_fermi_velocity_1e5_m_per_s": 4.37, "resistivity_times_mean_free_path_1e-16_ohm_m2": 14.1, "lowest_plasma_frequency_eV": 4.06, "highest_plasma_frequency_eV": 4.09, "resistivity_times_mean_free_path_along_best_axis_1e-16_ohm_m2": 12.9, "resistivity_times_mean_free_path_along_worst_axis_1e-16_ohm_m2": 14.8, "spin_polarisation_of_current_percent": -57}, "structure": {"cell": {"a": 3.834, "c": 3.716}, "sites": [["Ta", "1a", 0, 0, 0], ["Fe", "2e", 0, 0.5, 0.5], ["Pd", "1c", 0.5, 0.5, 0]], "relaxed_in": "r²SCAN", "starting_structure": "a calculated one from the Alexandria database"}, "ground_state": {"method": "r²SCAN", "program": "dft", "energy_above_hull_meV_per_atom": 176, "magnetic_order": "ferrimagnetic"}, "notes_on_the_results": {"notes": ["The plasma frequency is 4.06 eV in the ab plane and 4.09 along c, with a root mean square of 4.07.", "The resistivity times λ is 14.8 × 10⁻¹⁶ Ω m² in the ab plane and 12.9 along c, with a harmonic mean of 14.1.", "The mean plasma frequency is 1.89 eV for the majority spin and 3.60 eV for the minority spin, which add in squares. In these sums the two spins have 0.02 and 0.44 states per eV and atom, with root-mean-square velocities of 10.4 and 3.94 × 10⁵ m/s. With one relaxation time, the current's spin polarisation is 57%, in favour of the minority spin."]}, "run_times": {"this_property": ["r²SCAN single point with band energies (4 atoms, 3,744 k-points, bands at 135 k-points, spin-polarised): 27 s on 4 vCPUs (Intel Xeon).", "r²SCAN single point with band energies, 2 runs (4 atoms, 3,744 k-points, spin-polarised): 8 s (bands at 320 k-points) and 14 s (bands at 322 k-points) on 16 vCPUs.", "BoltzTraP2, band interpolation and Boltzmann transport, 2 runs (4 atoms, 9 bands): 13 s (322 irreducible k-points) and 15 s (135 irreducible k-points) on 4 vCPUs (AMD EPYC).", "Together these used 9.5 vCPU-minutes."]}}